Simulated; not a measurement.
{"formula": "Ca2LaSn", "space_group": "P4/mmm", "property": "Bader charges", "method": {"name": "r²SCAN, with Bader's analysis of the density", "program": "our DFT code", "known_error": "In our tests on over 100 crystals, our DFT code's and VASP's mean charges of an element differed by 0.01 e in the median, and by about 0.3 e at most, in perchlorates, where our DFT code's match a calculation with all the electrons."}, "notes": ["A Bader charge is not an oxidation state: in a salt it's usually smaller, and in an alloy it also counts how the atoms share the space.", "Our own script averages the atoms' charges, and gives any maximum of the density on a bond between two like atoms of a non-metal or metalloid to those atoms.", "Electrons between the atoms, as in an electride, count as an atom's unless the density has a maximum there.", "The values leave out spin–orbit coupling."], "caution": "The crystal's structure or ground state is in some doubt; see the notes after the results.", "structure": {"cell": {"a": 4.982, "c": 5.23}, "sites": [["Ca", "2e", 0, 0.5, 0.5], ["La", "1a", 0, 0, 0], ["Sn", "1c", 0.5, 0.5, 0]], "relaxed_in": "r²SCAN", "starting_structure": "a calculated one from the Alexandria database"}, "values": {"mean_charges_e": {"Ca": 1.11, "La": 0.47, "Sn": -2.4}, "mean_basin_volumes_Å3": {"Ca": 18.2, "La": 35.3, "Sn": 54.8}, "electrons_outside_the_atoms_per_formula_unit": 0.29}, "ground_state": {"method": "r²SCAN", "program": "our DFT code", "energy_above_hull_meV_per_atom": 94, "magnetic_order": "antiferromagnetic"}, "notes_on_the_results": {"notes": ["The density has maxima away from the nuclei, whose 0.29 electrons per formula unit belong to no atom.", "The basins leave out 2% of the cell, where the density is under 0.001 electrons per bohr³ or belongs to no atom.", "The remaining notes are on the crystal's structure and ground state.", "Only some starts reach its moments, and DFT often gives such a metal moments that the real one lacks, so this one's may not be real."]}, "run_times": {"this_property": ["Our DFT code, r²SCAN single point with Bader charges, 2 runs (8 atoms, 800 k-points, spin-polarised): 29 to 30 s each on 16 vCPUs (AMD EPYC)."]}}